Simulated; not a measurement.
{"formula": "LiTlHPO3", "space_group": "C2", "property": "Seebeck coefficient against doping and temperature", "of": {"carriers": "electrons"}, "method": {"name": "Boltzmann equation at a constant relaxation time, on HSE06's bands with spin–orbit coupling, as our own script fitted them to its levels and r²SCAN's", "program": "The DFT code and BoltzTraP2 26.3.1", "known_error": "In our only tests with gaps over 1 eV in r²SCAN, on three oxides and TiCoSb, whose gaps reach 2.2 eV, it fell short of all 14 measured coefficients, typically by a third."}, "notes": ["BoltzTraP2 interpolated the bands from 348 k-points that symmetry leaves distinct, and misses further points near the edges by about 1 meV.", "Each mass is that of one parabolic band with as many electrons and the same conductivity or Seebeck coefficient.", "The values without an axis are for grains of all orientations side by side. In so low a symmetry the axes are the conductivity's principal ones, which are found anew at each doping and temperature.", "While one sign of carrier conducts, the coefficient depends on how the relaxation time changes with energy, and not on its length. The second set of values has scattering in proportion to the density of states, which in doped crystals missed measurements by more, nearly always falling short, and sometimes had the wrong sign.", "The highest power factor is sought among the dopings of 10¹⁷ to 10²¹ per cm³ that give the coefficient the carriers' own sign, and leave the Fermi level within 0.5 eV of the gap.", "Doping only moves the Fermi level in the static crystal's bands, which is crude at 10²¹ per cm³. Phonon drag and polarons are left out, and whether the crystal can be so doped or so heated isn't calculated.", "The remaining notes are on the crystal's structure and ground state.", "The gap in r²SCAN+rVV10 is typically 20 to 30% too narrow, by our tests.", "With spin–orbit coupling a gap in r²SCAN+rVV10 is usually too narrow, so it needn't be nearer the real one than the gap without."], "values": {"net_doping_per_cm3": [1e+18, 1e+19, 1e+20, 1e+21], "seebeck_coefficient_microvolt_per_K": {"300 K": [-684, -486, -290, -113], "600 K": [-755, -557, -359, -164], "900 K": [-781, -583, -384, -184]}, "seebeck_coefficient_with_scattering_by_density_of_states_microvolt_per_K": {"300 K": [-635, -437, -243, -78], "600 K": [-722, -523, -326, -141], "900 K": [-763, -565, -367, -173]}, "seebeck_coefficient_by_axis_microvolt_per_K": {"best conducting": {"300 K": [-687, -489, -292, -112], "600 K": [-754, -555, -357, -161], "900 K": [-778, -580, -381, -180]}, "second": {"300 K": [-664, -466, -270, -98], "600 K": [-744, -546, -348, -158], "900 K": [-780, -582, -384, -187]}, "third": {"300 K": [-696, -499, -308, -151], "600 K": [-786, -588, -390, -194], "900 K": [-806, -608, -409, -207]}}, "conductivity_over_relaxation_time_1e18_per_ohm_m_s": {"300 K": [0.011, 0.11, 1.1, 9.2], "600 K": [0.0086, 0.086, 0.85, 7.7], "900 K": [0.007, 0.07, 0.7, 6.4]}, "conductivity_over_relaxation_time_by_axis_1e18_per_ohm_m_s": {"best conducting": {"300 K": [0.025, 0.25, 2.5, 22], "600 K": [0.02, 0.2, 2.0, 18], "900 K": [0.016, 0.16, 1.6, 15]}, "second": {"300 K": [0.0048, 0.048, 0.47, 3.5], "600 K": [0.0034, 0.033, 0.33, 2.8], "900 K": [0.0027, 0.027, 0.26, 2.4]}, "third": {"300 K": [0.0022, 0.022, 0.22, 2.2], "600 K": [0.0022, 0.022, 0.22, 2.2], "900 K": [0.0021, 0.021, 0.21, 2.0]}}, "fermi_level_above_the_conduction_band_bottom_eV": {"300 K": [-0.15, -0.08, -0.02, 0.06], "600 K": [-0.35, -0.23, -0.1, 0.03], "900 K": [-0.56, -0.38, -0.2, -0.01]}, "conductivity_mass_in_electron_masses": {"300 K": [2.6, 2.6, 2.7, 3.1], "600 K": [3.3, 3.3, 3.3, 3.7], "900 K": [4.0, 4.0, 4.1, 4.4]}, "seebeck_mass_in_electron_masses": {"300 K": [4.4, 4.4, 4.4, 4.2], "600 K": [3.8, 3.8, 3.8, 3.5], "900 K": [3.1, 3.1, 3.1, 2.8]}, "highest_power_factor_over_relaxation_time_1e10_W_per_m_K2_s": {"300 K": 13, "600 K": 21, "900 K": 22}, "doping_at_that_power_factor_per_cm3": {"300 K": 5e+20, "600 K": 8e+20, "900 K": 9e+20}, "seebeck_coefficient_at_that_power_factor_microvolt_per_K": {"300 K": -158, "600 K": -180, "900 K": -194}, "gap_of_these_bands_eV": 4.79}, "structure": {"cell": {"a": 14.194, "b": 5.006, "c": 5.317, "beta": 90.73}, "sites": [["Li", "4c", 0.2483, 0, 0.1843], ["Tl", "4c", 0.0891, 0.0319, 0.7497], ["H", "4c", 0.0568, 0.6013, 0.2177], ["P", "4c", 0.1429, 0.4919, 0.3083], ["O", "4c", 0.1362, 0.1904, 0.268], ["O", "4c", 0.1494, 0.5633, 0.5871], ["O", "4c", 0.2202, 0.6218, 0.1512]], "relaxed_in": "r²SCAN+rVV10", "starting_structure": "a measured one from the Crystallography Open Database"}, "ground_state": {"method": "r²SCAN+rVV10", "program": "dft", "energy_above_hull_meV_per_atom": 1, "magnetic_order": "none"}, "notes_on_the_results": {"notes": ["The bands are r²SCAN's, corrected by a fit to HSE06's own levels at 48 k-points. Near the edges the fit misses a point that is left out of it by about 5 meV, on average.", "The bands have a gap of 4.79 eV, against a gap of 4.13 eV in r²SCAN with spin–orbit coupling.", "Within 0.3 eV of their bottom, the conduction bands have minima at a point near k = (0.27, 0.42, −0.33) (4 valleys, in one spin–orbit branch), at Γ (one valley, 0.06 eV higher), at a point near k = (0.67, 0, 0.32) (2 valleys, in one spin–orbit branch, 0.06 eV higher) and at a point near k = (0.5, 0, 0.33) (2 valleys, in one spin–orbit branch, 0.10 eV higher). Here k is in the reciprocal axes of the conventional cell. Valleys with a barrier of under 15 meV between them count as one. Where the coupling parts the spins, a valley that is named for a point may lie beside it."]}, "run_times": {"this_property": ["r²SCAN single point, 2 runs (14 atoms): 11 s (60 k-points) and 19 s (192 k-points) on 4 vCPUs (AMD EPYC).", "r²SCAN single point with band energies, 2 runs (14 atoms, 60 k-points): 8 s (bands at 68 k-points) and 11 s (bands at 110 k-points) on 16 vCPUs (AMD EPYC).", "r²SCAN+SOC single point with band energies, 7 runs (14 atoms, 60 k-points): from 8 s (bands at 12 k-points) to 49 s (bands at 150 k-points) on 16 vCPUs, summing to 2.9 min.", "Gaussian-process model of a hybrid's correction to the bands, 3 runs: 2 to 3 s each on 4 vCPUs (AMD EPYC), summing to 7 s.", "HSE06+SOC single point with band energies, 2 runs (14 atoms, 30 k-points, light settings): 1.8 min (bands at 16 k-points) and 2.6 min (bands at 20 k-points) on 16 vCPUs (Intel Xeon).", "BoltzTraP2, band interpolation and Boltzmann transport (14 atoms, 14 bands, 348 irreducible k-points): 7 s on 4 vCPUs (AMD EPYC).", "BoltzTraP2, band interpolation and search for valleys (14 atoms, 14 bands, 348 irreducible k-points): 4 s on 4 vCPUs (AMD EPYC).", "Together these used 2.1 vCPU-hours."]}}